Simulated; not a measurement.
{"formula": "Ca2Cu", "space_group": "C2/m", "property": "optical response and colour of a metal", "method": {"name": "r²SCAN", "program": "dft", "known_error": "In our tests on 21 metals, its reflectance near 633 nm missed the measured one by 4 percentage points in the median, but by 19 to 28 in copper, TiN and AuAl₂, and in an earlier test by 38 in VN."}, "notes": ["The spectrum is that of independent particles, without local fields or spin–orbit coupling. The free electrons' damping isn't calculated, but taken as 0.1 eV. The transitions between bands are smeared by 0.1 eV, and their lifetimes, which would smooth peaks and dips, are left out.", "A reflectance is a flat surface's at normal incidence, and the colour is that of its mirror reflection in daylight. They and ε are means over polarisations. The film is free-standing and has that mean ε, and the sunlight is AM1.5G. The sphere is far smaller than the wavelength, and a value for a range is a mean over photon energy.", "r²SCAN puts the filled d bands of Cu too high, so any transitions from them begin too low, in a true metal by some tenths of an eV. Local fields would change ε most for light polarised perpendicular to its layers.", "The lowest plasmon is taken as the first energy at which ε₁ rises through zero with an ε₂ under 2, or under 5 if that zero is sharp. The strongest peak of energy loss can lie far higher. Over 8 eV ε₁ often grazes zero, so the plasmon can be many eV wide, and another zero could have counted. Its energy hasn't been tested against measurement."], "caution": "The crystal's structure or ground state is in some doubt; see the notes after the results.", "values": {"unscreened_plasma_energy_of_free_electrons_eV": 3.75, "least_unscreened_plasma_energy_over_polarisations_eV": 3.25, "polarisation_of_plasmon_and_onset": "in the direction in which the crystal conducts best", "lowest_plasmon_eV": 9.57, "interband_onset_eV": null, "reflectance_percent": {"450 nm": 55, "550 nm": 68, "633 nm": 74, "650 nm": 75}, "permittivity_at_633_nm": {"ε1": -9.0, "ε2": 5.7}, "interband_ε2": {"0.5 eV": 79, "0.75 eV": 52, "1 eV": 27, "1.25 eV": 15, "1.5 eV": 9.9, "2 eV": 5.3, "3 eV": 3.4, "5 eV": 2.6}, "plasmonic_quality_−ε1/ε2_at_633_nm": 1.6, "colour_CIELAB": {"L*": 86, "a*": 0, "b*": 11, "C*": 11}, "sunlight_absorbed_by_an_opaque_piece_percent": 27, "daylight_through_a_10_nm_film_percent": 56, "width_of_hyperbolic_range_eV": 0.0, "absorption_of_a_small_sphere_in_water_um2_per_um3": {"400 to 700 nm": 55, "700 to 1350 nm": 4.7}, "mean_interband_ε2_from_800_to_2500_nm": 33}, "structure": {"cell": {"a": 13.104, "b": 3.978, "c": 8.72, "beta": 127.81}, "sites": [["Ca", "4i", 0.0789, 0, 0.3757], ["Ca", "4i", 0.3207, 0, 0.9109], ["Cu", "4i", 0.3945, 0, 0.3379]], "relaxed_in": "r²SCAN", "starting_structure": "a calculated one from the Alexandria database"}, "ground_state": {"method": "r²SCAN", "program": "dft", "energy_above_hull_meV_per_atom": 29, "magnetic_order": "none"}, "notes_on_the_results": {"notes": ["The free electrons' plasma energy is 3.75 eV (4.5 nearly perpendicular to the bc plane, 3.3 along b and 3.3 at 4° from c). The plasmon is given for light polarised in the direction in which the crystal conducts best. With the transitions between bands, the lowest plasmon lies at 9.57 eV, where that polarisation's ε₁ rises through zero and ε₂, with the free electrons' part, is 0.53.", "For light polarised in the direction in which the crystal conducts best, the ε₂ of the transitions between bands is already over 1 at 0.3 eV, the lowest energy that is looked at, so no onset is given. A clear window, in which it stays under 1 just above the plasmon, is looked for only where the plasmon lies under 5 eV.", "At 633 nm, depending on the polarisation, the reflectance runs from 68 to 77%, a contrast of 9 points.", "Between 0.5 and 5 eV, a small sphere of it in water absorbs with its most prominent peak at 3.85 eV, where its cross-section for each volume is 96 μm² per μm³ and ε is −2.0 + 2.7i for the polarisation that absorbs most. The sphere's plasmon needs ε₁ near −3.5 and a small ε₂.", "From 4.82 eV to 5.37 eV, ε₁ is negative for one polarisation and positive for another, and that is the widest of several such stretches. But to count as hyperbolic it has to be larger in size than ε₂ in both, and no such range is 0.05 eV wide. Within that stretch it comes nearest at 5.16 eV, where ε is −1.1 + 2.2i at 53° from c and 0.27 + 2.9i at 15° from a.", "The remaining notes are on the crystal's structure and ground state.", "The crystal lies 29 meV per atom above another structure of this formula, one from the Materials Project in space group Pnma."]}, "run_times": {"this_property": ["r²SCAN single point with independent-particle optics (6 atoms, 375 k-points, 109 bands, k·p interpolation between the k-points): 2.4 min on 4 vCPUs (Intel Xeon)."]}}